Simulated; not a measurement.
{"formula": "Sc4Ti2N3S3", "space_group": "C2/c", "property": "Bader charges", "method": {"name": "r²SCAN, with Bader's analysis of the density", "program": "our DFT code", "known_error": "In our tests on over 100 crystals, our DFT code's and VASP's mean charges of an element differed by 0.01 e in the median, and by about 0.3 e at most, in perchlorates, where our DFT code's match a calculation with all the electrons."}, "notes": ["A Bader charge is not an oxidation state: in a salt it's usually smaller, and in an alloy it also counts how the atoms share the space.", "Our own script averages the atoms' charges, and gives any maximum of the density on a bond between two like atoms of a non-metal or metalloid to those atoms.", "Electrons between the atoms, as in an electride, count as an atom's unless the density has a maximum there."], "structure": {"cell": {"a": 9.872, "b": 5.711, "c": 11.983, "beta": 105.86}, "sites": [["Sc", "8f", 0.1175, 0.0818, 0.1023], ["Sc", "8f", 0.2151, 0.0835, 0.3977], ["Ti", "8f", 0.0516, 0.4176, 0.9082], ["N", "4c", 0.25, 0.25, 0], ["N", "8f", 0.0822, 0.2534, 0.4999], ["S", "4e", 0, 0.9007, 0.25], ["S", "8f", 0.159, 0.4236, 0.2495]], "relaxed_in": "r²SCAN", "starting_structure": "a calculated one from the Open Quantum Materials Database"}, "values": {"mean_charges_e": {"Sc": 1.71, "Ti": 1.62, "N": -1.96, "S": -1.39}, "mean_basin_volumes_Å3": {"Sc": 9.4, "Ti": 9.5, "N": 14.0, "S": 21.2}}, "ground_state": {"method": "r²SCAN", "program": "our DFT code", "energy_above_hull_meV_per_atom": 90, "magnetic_order": "none"}, "run_times": {"this_property": ["Our DFT code, r²SCAN single point with Bader charges (24 atoms, 288 k-points): 42 s on 16 vCPUs (Intel Xeon)."]}}